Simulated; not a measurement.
{"formula": "Cd2SnGeP4", "space_group": "I-4", "property": "surface energy and band edges", "of": {"face": "(1 0 1)", "terminations": ["half a plane of Cd, with P at 0.54 Å beneath it as cut", "half a plane of Cd, with P at 0.72 Å and Ge at 1.30 Å beneath it as cut"]}, "method": {"name": "r²SCAN on a slab", "program": "dft", "known_error": "We haven't tested such a face's values against measurement."}, "notes": ["The surface stress is rough: in our test on one face of a metal, it went from 0.8 to 1.9 N/m with the mesh and the thickness.", "The cut leaves half of one plane on each side, and a face that ends in a whole plane can have very different values.", "The cut breaks 8.1 Cd–P (2.56 to 2.59 Å) and 2.7 Ge–P (2.34 Å) bonds per nm², for the two new faces together.", "The slab's two sides differ, so its energy and stress are their means, and any pair of numbers is in the order of the terminations.", "The slab is bare and stoichiometric. A learned potential (PET-OMat) chose its cut and starting positions, from which r²SCAN relaxed it, with its middle held. A reconstruction may have been missed.", "The values leave out spin–orbit coupling."], "caution": "Some of these results are doubtful; see the notes after them.", "values": {"mean_surface_energy_J_per_m2": 0.92, "ionisation_energy_eV": null, "electron_affinity_eV": null, "mean_tensile_surface_stress_averaged_over_directions_N_per_m": 0.4, "outer_atoms_move_out_from_slab_middle_A": [{"Cd": -0.78}, {"Cd": -0.77}]}, "structure": {"cell": {"a": 5.845, "c": 11.227}, "sites": [["Cd", "2a", 0, 0, 0], ["Cd", "2c", 0, 0.5, 0.25], ["Sn", "2b", 0, 0, 0.5], ["Ge", "2d", 0, 0.5, 0.75], ["P", "8g", 0.2293, 0.2649, 0.6309]], "relaxed_in": "r²SCAN", "starting_structure": "a calculated one from the Open Quantum Materials Database", "slab": {"atoms": 64, "thickness_A": 20.7, "surface_cell": {"a": 5.84, "b": 12.66, "gamma": 90.0}}}, "ground_state": {"method": "r²SCAN", "program": "dft", "energy_above_hull_meV_per_atom": 4, "magnetic_order": "none"}, "notes_on_the_results": {"notes": ["Once relaxed, the slab seems to have an electric field inside, which tilts its levels from one face to the other. So its levels are unreliable, and aren't given as values.", "Relaxing forms new P–P bonds of 2.21 Å.", "It moves P atoms by up to 1.7 Å, so the values are of a face that has rearranged, and may no longer end as it was cut.", "The slab has no gap, because its faces have states of their own or charge passes between them. Moments or a larger reconstruction could open a gap and lower the energy.", "Another cut of this face gives 0.81 J/m², as the mean of its two sides.", "Another cut of this face, which the learned potential puts about as low or lower, wasn't calculated to the end or failed a check.", "The remaining notes are on the crystal's structure and ground state.", "At its size, the gap in r²SCAN is typically 20 to 40% too narrow, by our tests, and can be under half the real one."]}, "run_times": {"this_property": ["The learned potential PET-OMat, first guess at the structure, which DFT may not use (8 atoms): 8 s on 4 vCPUs (Intel Xeon).", "The learned potential PET-OMat, screening and relaxations of candidate slabs, 3 runs (at most 128 atoms): from 49 s (1 face) to 3.4 min (14 faces) on 16 vCPUs, summing to 5.4 min.", "r²SCAN single point, 26 runs: from 18 s (16 atoms, 105 k-points) to 5.4 min (64 atoms, 50 k-points, cell with vacuum) on 16 vCPUs, summing to 40 min.", "r²SCAN single point, 8 runs: from 12 s (8 atoms, 54 k-points) to 42 s (24 atoms, 9 k-points, cell with vacuum) on 4 vCPUs (AMD EPYC), summing to 3.0 min.", "r²SCAN relaxation in a fixed cell, 9 runs (cell with vacuum): from 28 s (24 atoms, 9 k-points, 5 steps) to 4.7 min (64 atoms, 21 k-points, 7 steps) on 16 vCPUs (AMD EPYC), summing to 17 min.", "r²SCAN single point with band energies, 3 runs (cell with vacuum): from 58 s (40 atoms, 9 k-points, bands at 20 k-points) to 2.9 min (64 atoms, 15 k-points, bands at 17 k-points) on 16 vCPUs (AMD EPYC), summing to 6.5 min.", "r²SCAN single point with band energies, 2 runs (8 atoms, bands at 1 k-point): 7 s (75 k-points) and 10 s (4×4×4 k-mesh) on 4 vCPUs (AMD EPYC).", "HSE06 single point with band energies (8 atoms, 75 k-points, bands at 3 k-points): 29 s on 16 vCPUs (Intel Xeon).", "HSE06 single point, 3 runs (cell with vacuum): from 3.4 min (24 atoms, 4 k-points) to 55 min (48 atoms, 6 k-points) on 16 vCPUs (AMD EPYC), summing to 1.9 h.", "HSE06 single point, unfinished (48 atoms, 8 k-points, cell with vacuum): 5.0 h on 16 vCPUs (AMD EPYC).", "Together these used 129 vCPU-hours.", "These runs were for 6 cuts of its faces together."]}}